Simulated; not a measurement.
{"formula": "P4ON6", "space_group": "Pnnm", "property": "band gap under pressure", "method": {"name": "r²SCAN, from cells of slightly less and more volume with the shape and atoms relaxed, at 0 K", "program": "dft", "known_error": "In our tests of r²SCAN on nine mostly stiff crystals without moments, the gap's dE/d ln V was on average 1.0 eV from the measured one and its dE/dP 7 meV per GPa, though a soft crystal's error per GPa can be many times that."}, "notes": ["The remaining notes are on the crystal's structure and ground state.", "The gap in r²SCAN is typically 20 to 30% too narrow, by our tests."], "caution": "Some of these results are doubtful; see the notes after them.", "structure": {"cell": {"a": 6.115, "b": 6.859, "c": 6.839}, "sites": [["P", "4e", 0, 0, 0.1859], ["P", "4g", 0.2057, 0.36, 0], ["O", "2c", 0, 0.5, 0], ["N", "4g", 0.1021, 0.137, 0], ["N", "8h", 0.1754, 0.8795, 0.2986]], "relaxed_in": "r²SCAN", "starting_structure": "a calculated one from the Materials Project"}, "values": {"gap_slope_with_pressure_meV_per_GPa": null, "gap_slope_with_log_volume_eV": null, "least_direct_gap_slope_with_log_volume_eV": -6.33, "hydrostatic_bulk_modulus_GPa": 159}, "ground_state": {"method": "r²SCAN", "program": "dft", "energy_above_hull_meV_per_atom": 0, "band_gap_eV": 5.12, "magnetic_order": "none"}, "notes_on_the_results": {"notes": ["With 2% less and more volume (steps of 0.02 in ln V), and the shape and atoms relaxed, the pressure changes by +3.23 and −3.13 GPa, which is a bulk modulus of 159 GPa. Each 1% of volume changes a by 0.61%, b by 0.26% and c by 0.13%.", "The r²SCAN gap changes by +109 meV when squeezed and by −128 meV when stretched. Those make no single slope, as the top of the valence bands moves to another k-point when squeezed. The squeezed side alone gives a dE/d ln V of −5.46 eV and the stretched side −6.38, and neither counts as a result.", "The least direct gap changes by +122 meV when squeezed and by −132 meV when stretched, so its dE/d ln V is −6.33 eV and its dE/dP is 39.9 meV per GPa."]}, "run_times": {"this_property": ["r²SCAN relaxation in a fixed cell, 8 runs (22 atoms, 128 k-points): from 8 s (2 steps) to 19 s (6 steps) on 16 vCPUs (AMD EPYC), summing to 1.7 min.", "r²SCAN single point with band energies, 3 runs (22 atoms, 36 k-points, bands at 49 k-points): 6 to 7 s each on 16 vCPUs (AMD EPYC), summing to 20 s.", "Together these used 33 vCPU-minutes."]}}